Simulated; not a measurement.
{"material": "amorphous SiO₂/largely crystalline HfO₂ with an oxide layer of 75% Zr and 25% Nd", "family": "dipole layers between amorphous silica and largely crystalline hafnia", "design": {"dopant": "Zr", "codopant": "Nd", "share": 25}, "added_cations_1e14_per_cm2": {"Nd": 1.81, "Zr": 5.44}, "method": "Learned potentials made this structure. NEP89 quenched the two films, and PET-MAD relaxed them, and then, with every mass set to 25 u, melted the middle of the stack at 5000 K, held it at 3200 K for 4.5 ps, cooled it to 1400 K in 9 ps and then to 100 K, and relaxed it. r²SCAN in our DFT code at 500 eV (PAW, Γ point, dipole correction) then relaxed it for up to 12 steps, towards 0.12 eV/Å. Atoms tagged 0 stayed where the potentials put them, and those tagged 2 moved as one body. The undoped stacks' and crystalline oxides' values were calculated beforehand in our DFT code, with the same PAW files. A threshold shift is the vacuum step of a blank, which is the same stack with a layer of HfO₂, less this stack's. The learned potential is poor for open 4f shells, so it melted La in place of Nd, and only the DFT relaxation tells the two apart. There Nd is trivalent, with its 4f electrons held in the core, so their levels are left out of the gap.", "check_against_measurements": "This method missed its check: for six elements, differences between mean shifts were 0.32 V off, where 0.25 was allowed and predicting no change gives 0.44. That supports a large change's direction, and not its size. The other quantities are unchecked. No measured shift was compared for Nd. No measured shift was compared for Zr.", "limits": "There is no silicon channel, gate metal or fixed charge, and the layer was put at the interface by hand. The potentials have no explicit long-range electrostatics. PET-MAD's energies favour large dipoles more than r²SCAN's do, so it probably exaggerates differences between layers. The slab's free faces can set its gap. The melt's height is fixed by an assumed volume for each oxide, which the added thickness mostly repeats.", "note": "This is one small glass. Its step scatters from glass to glass by 0.6 to 1.2 V, depending on the layer, so only the mean of many is a prediction. A state's shares are as our DFT code divides it among the atoms, and another division would give other shares.", "caution": "Some of these results are doubtful; see the notes after them.", "zero_of_the_shifts": "The blank only adds HfO₂ to HfO₂, which should shift nothing, yet its vacuum step lies 0.26 ± 0.05 V from that of the stack with no layer, for an unknown cause. So the zero of these shifts is unsure by about that much, and those from the blank were mostly more negative than the measured ones. This layer's mean shift is negative from the blank and positive from the stack with no layer, so the calculation doesn't show which way it moves a threshold.", "threshold_shift_of_all_cells_V": {"mean": -0.208, "standard_error": 0.073, "cells": 128, "mean_from_the_stack_with_no_layer": 0.056}, "r2SCAN": {"vacuum_step_hafnia_less_silica_eV": -0.483, "slab_gap_eV": 4.431, "highest_filled_state_shares": {"O": 0.94, "Si": 0.0, "Hf": 0.02, "Nd": 0.0, "Zr": 0.03}, "lowest_empty_state_shares": {"O": 0.48, "Si": 0.05, "Hf": 0.11, "Nd": 0.05, "Zr": 0.31}, "threshold_shift_V": -1.14, "largest_force_left_eV_per_angstrom": 0.429, "dopants": {"Nd": {"effective_coordination_number": 5.29, "oxygen_bond_angstrom": 2.365, "share_of_its_oxygens_on_Si": 0.09, "share_of_its_oxygens_on_Hf": 0.64}, "Zr": {"effective_coordination_number": 4.72, "oxygen_bond_angstrom": 2.044, "share_of_its_oxygens_on_Si": 0.18, "share_of_its_oxygens_on_Hf": 0.55}}, "Si_O_Si_bridges": 46, "oxygens_on_one_Si": 4, "O_O_bonds": 0}, "structure_from_the_learned_potentials": {"cell_angstrom": [10.5, 10.5, 29.0], "elements": "O Si O Si O O O Si Si Si Si O O O O O O O Si O O O O O O O O Si Si O O O Si Si Si Si O O O O O Si O Si Si O O Si O O O Si Si Si O O Si O O O O O O O O O O Si Si O O Si O O O O Hf O Hf O Hf O O O O O O O Hf O O O O Hf O Hf Hf Hf Hf Hf O O O O O O O O Hf Hf O O O O O O O O Hf Hf O O Hf O Hf O O Hf O Hf O Hf O O Hf O Hf O Hf Hf O Hf O O Nd Zr O O O O Nd O Zr Zr O Zr O O O Zr O Zr O O O O O", "tags": "11100011011101111000110011011101001011001111000111100000000100000100000112211211111112122112122122112222121111211122211212222222211211212212112211111111111111111111111", "positions_angstrom": [[8.275, 4.85, 11.886], [4.025, 0.544, 13.216], [6.629, 2.218, 10.031], [8.991, 2.382, 6.252], [5.299, 9.043, 7.151], [9.316, 6.219, 5.166], [2.569, 7.481, 14.956], [8.928, 0.394, 11.34], [4.609, 7.704, 7.734], [1.858, 3.536, 11.113], [6.372, 1.931, 11.625], [1.933, 10.211, 10.174], [9.418, 9.768, 7.514], [10.451, 0.848, 11.759], [6.922, 5.55, 9.429], [3.992, 1.692, 14.376], [4.342, 5.103, 9.459], [3.86, 3.095, 8.039], [1.38, 1.75, 6.611], [6.755, 5.609, 5.159], [5.081, 0.984, 12.035], [4.946, 7.551, 9.346], [10.026, 8.776, 5.165], [5.055, 3.831, 5.9], [6.156, 3.372, 12.292], [8.772, 0.802, 9.774], [8.08, 2.36, 7.606], [5.492, 6.101, 9.937], [9.72, 5.196, 11.266], [10.101, 6.716, 11.82], [10.437, 7.407, 7.364], [7.736, 1.145, 12.164], [5.292, 5.45, 5.832], [2.692, 6.386, 6.183], [2.619, 0.93, 9.334], [8.342, 5.941, 8.792], [5.731, 5.967, 11.544], [9.572, 5.41, 9.659], [0.071, 2.704, 6.524], [8.96, 0.892, 5.548], [1.995, 4.355, 9.706], [1.336, 10.491, 11.64], [0.291, 3.996, 11.495], [10.149, 8.258, 11.365], [9.948, 10.167, 6.015], [8.339, 5.241, 7.351], [8.464, 3.611, 5.333], [7.568, 1.48, 8.899], [8.883, 9.275, 11.65], [0.917, 8.964, 12.187], [2.442, 2.053, 10.553], [4.161, 2.634, 6.517], [5.199, 0.071, 7.666], [8.218, 5.172, 5.732], [0.951, 0.298, 6.013], [2.693, 2.35, 5.846], [10.4, 7.28, 5.733], [2.547, 5.174, 7.276], [3.906, 0.121, 8.644], [10.394, 8.462, 9.77], [8.208, 7.57, 8.633], [5.4, 6.366, 7.199], [3.919, 6.022, 5.149], [6.625, 0.3, 8.374], [1.715, 1.569, 8.174], [2.372, 0.479, 12.79], [4.995, 1.237, 6.54], [9.597, 8.398, 8.363], [3.162, 4.442, 8.604], [3.12, 7.67, 7.077], [1.366, 6.71, 5.331], [6.709, 4.921, 12.361], [5.434, 2.706, 20.205], [1.879, 9.766, 23.847], [1.88, 6.268, 23.851], [2.956, 6.393, 19.994], [3.9, 4.587, 19.767], [1.877, 2.766, 23.847], [6.81, 9.754, 17.915], [0.207, 6.257, 19.983], [4.11, 0.968, 19.84], [2.867, 9.748, 19.967], [2.371, 4.675, 18.248], [5.453, 6.342, 20.195], [5.712, 2.617, 16.498], [4.284, 4.519, 21.838], [8.06, 7.76, 17.975], [9.533, 4.524, 21.836], [3.03, 8.017, 23.423], [8.286, 3.391, 15.533], [8.163, 9.782, 19.606], [9.537, 8.016, 21.838], [8.145, 2.744, 19.938], [3.026, 1.017, 23.42], [6.804, 1.019, 22.034], [1.506, 6.484, 18.444], [0.444, 9.766, 22.318], [5.694, 6.268, 22.322], [4.143, 8.092, 19.74], [9.26, 8.04, 19.704], [9.53, 1.023, 21.835], [1.559, 4.519, 22.033], [9.57, 9.77, 23.786], [9.568, 2.771, 23.787], [8.216, 6.212, 19.931], [9.572, 6.268, 23.793], [5.4, 9.963, 16.312], [0.291, 6.3, 16.847], [1.591, 9.824, 18.401], [9.278, 4.392, 19.595], [6.808, 4.52, 22.032], [5.305, 4.524, 18.364], [2.859, 0.985, 18.193], [6.226, 6.187, 16.489], [4.28, 1.018, 21.837], [7.131, 6.268, 23.85], [4.321, 9.769, 23.795], [5.436, 0.949, 18.312], [6.57, 2.788, 18.497], [8.275, 1.019, 23.419], [0.206, 9.861, 20.151], [4.321, 6.266, 23.791], [8.28, 8.017, 23.422], [1.564, 8.018, 22.031], [3.026, 4.516, 23.421], [7.128, 2.77, 23.848], [6.811, 8.017, 22.033], [5.69, 2.769, 22.321], [7.13, 9.767, 23.848], [9.35, 1.029, 19.649], [2.523, 10.095, 16.169], [5.692, 9.767, 22.322], [0.21, 2.741, 20.095], [5.398, 9.761, 20.23], [0.441, 2.769, 22.318], [7.796, 4.492, 18.07], [8.278, 4.519, 23.421], [1.555, 1.018, 22.031], [1.582, 2.771, 18.265], [0.443, 6.269, 22.322], [10.494, 9.306, 15.193], [6.667, 6.216, 18.531], [4.286, 8.024, 21.84], [4.318, 2.768, 23.79], [4.69, 7.806, 15.713], [9.819, 4.734, 15.872], [0.203, 0.955, 17.986], [2.744, 8.065, 18.054], [0.809, 4.084, 14.797], [10.316, 3.821, 17.789], [9.182, 1.14, 15.999], [8.874, 6.418, 15.229], [9.441, 7.936, 16.3], [4.169, 1.094, 16.481], [0.106, 8.364, 18.148], [6.248, 4.428, 15.599], [8.111, 9.667, 16.346], [7.976, 1.239, 17.929], [4.241, 4.705, 15.105], [2.766, 3.59, 14.558], [5.51, 8.062, 18.188], [1.919, 9.178, 14.526], [2.92, 2.786, 19.856], [2.512, 2.592, 16.376], [2.663, 3.727, 12.481], [4.098, 9.556, 13.817], [6.617, 5.346, 13.879]]}, "structure_after_r2SCAN": {"cell_angstrom": [10.5, 10.5, 29.0], "elements": "O Si O Si O O O Si Si Si Si O O O O O O O Si O O O O O O O O Si Si O O O Si Si Si Si O O O O O Si O Si Si O O Si O O O Si Si Si O O Si O O O O O O O O O O Si Si O O Si O O O O Hf O Hf O Hf O O O O O O O Hf O O O O Hf O Hf Hf Hf Hf Hf O O O O O O O O Hf Hf O O O O O O O O Hf Hf O O Hf O Hf O O Hf O Hf O Hf O O Hf O Hf O Hf Hf O Hf O O Nd Zr O O O O Nd O Zr Zr O Zr O O O Zr O Zr O O O O O", "tags": "11100011011101111000110011011101001011001111000111100000000100000100000112211211111112122112122122112222121111211122211212222222211211212212112211111111111111111111111", "positions_angstrom": [[8.327, 4.828, 11.794], [4.054, 0.782, 13.18], [6.659, 2.271, 9.994], [8.991, 2.382, 6.252], [5.299, 9.043, 7.151], [9.316, 6.219, 5.166], [2.426, 7.919, 15.368], [8.939, 0.412, 11.332], [4.609, 7.704, 7.734], [1.884, 3.595, 11.056], [6.404, 1.997, 11.59], [1.942, 10.269, 10.179], [9.418, 9.768, 7.514], [10.462, 0.886, 11.736], [6.913, 5.538, 9.401], [4.061, 2.028, 14.218], [4.33, 5.081, 9.498], [3.86, 3.095, 8.039], [1.38, 1.75, 6.611], [6.755, 5.609, 5.159], [5.091, 1.072, 11.944], [4.935, 7.532, 9.343], [10.026, 8.776, 5.165], [5.055, 3.831, 5.9], [6.195, 3.43, 12.272], [8.78, 0.793, 9.755], [8.08, 2.36, 7.606], [5.495, 6.088, 9.943], [9.77, 5.22, 11.224], [10.135, 6.737, 11.781], [10.437, 7.407, 7.364], [7.75, 1.189, 12.122], [5.292, 5.45, 5.832], [2.692, 6.386, 6.183], [2.643, 0.966, 9.336], [8.342, 5.941, 8.792], [5.789, 5.982, 11.541], [9.605, 5.431, 9.619], [0.071, 2.704, 6.524], [8.96, 0.892, 5.548], [1.941, 4.385, 9.634], [1.344, 10.527, 11.645], [0.319, 4.006, 11.469], [10.183, 8.291, 11.366], [9.948, 10.167, 6.015], [8.339, 5.241, 7.351], [8.464, 3.611, 5.333], [7.576, 1.48, 8.894], [8.908, 9.298, 11.653], [0.953, 9.003, 12.173], [2.522, 2.131, 10.514], [4.161, 2.634, 6.517], [5.199, 0.071, 7.666], [8.218, 5.172, 5.732], [0.951, 0.298, 6.013], [2.693, 2.35, 5.846], [10.4, 7.28, 5.733], [2.547, 5.174, 7.276], [3.906, 0.121, 8.644], [10.402, 8.49, 9.76], [8.208, 7.57, 8.633], [5.4, 6.366, 7.199], [3.919, 6.022, 5.149], [6.625, 0.3, 8.374], [1.715, 1.569, 8.174], [2.4, 0.605, 12.738], [4.995, 1.237, 6.54], [9.597, 8.398, 8.363], [3.162, 4.442, 8.604], [3.12, 7.67, 7.077], [1.366, 6.71, 5.331], [6.8, 4.949, 12.342], [5.879, 3.433, 20.012], [2.325, 10.428, 23.671], [2.326, 6.93, 23.676], [3.332, 7.01, 19.787], [4.322, 5.239, 19.574], [2.323, 3.427, 23.672], [7.138, 10.426, 17.902], [0.669, 6.956, 19.875], [4.52, 1.64, 19.672], [3.301, 10.407, 19.786], [2.724, 5.31, 18.026], [5.856, 6.916, 20.005], [5.914, 3.218, 16.267], [4.73, 5.18, 21.662], [8.368, 8.449, 17.914], [9.979, 5.186, 21.661], [3.475, 8.679, 23.247], [8.824, 3.651, 15.482], [8.596, 10.419, 19.49], [9.983, 8.678, 21.662], [8.566, 3.465, 19.743], [3.472, 1.678, 23.244], [7.25, 1.681, 21.858], [1.846, 7.102, 18.221], [0.889, 10.428, 22.142], [6.14, 6.93, 22.146], [4.497, 8.729, 19.615], [9.704, 8.673, 19.547], [9.976, 1.684, 21.659], [2.005, 5.18, 21.857], [10.016, 10.432, 23.61], [10.014, 3.432, 23.612], [8.627, 6.836, 19.749], [10.018, 6.93, 23.618], [5.58, 10.591, 16.268], [0.072, 6.751, 17.221], [1.984, 10.467, 18.228], [9.718, 5.084, 19.379], [7.254, 5.181, 21.856], [5.666, 5.155, 18.034], [3.245, 1.656, 18.046], [6.41, 6.985, 16.312], [4.726, 1.679, 21.662], [7.577, 6.929, 23.675], [4.767, 10.431, 23.62], [5.841, 1.659, 18.164], [7.025, 3.43, 18.327], [8.721, 1.68, 23.244], [0.618, 10.477, 19.996], [4.767, 6.927, 23.615], [8.726, 8.679, 23.246], [2.01, 8.679, 21.856], [3.472, 5.177, 23.246], [7.573, 3.432, 23.673], [7.257, 8.678, 21.858], [6.136, 3.431, 22.146], [7.576, 10.428, 23.672], [9.752, 1.674, 19.517], [2.653, 10.626, 16.145], [6.138, 10.429, 22.147], [0.648, 3.392, 19.954], [5.848, 10.43, 20.032], [0.887, 3.43, 22.143], [8.193, 5.177, 17.803], [8.724, 5.18, 23.245], [2.001, 1.679, 21.855], [1.937, 3.398, 18.146], [0.889, 6.931, 22.146], [10.604, 9.949, 15.063], [7.057, 6.88, 18.351], [4.732, 8.685, 21.665], [4.763, 3.429, 23.614], [4.7, 8.526, 15.946], [9.916, 5.256, 15.849], [0.593, 1.554, 17.882], [3.17, 8.668, 17.908], [1.017, 4.827, 14.707], [10.658, 4.265, 17.653], [9.61, 1.63, 15.952], [9.187, 7.018, 15.091], [9.62, 8.523, 16.221], [4.47, 1.736, 16.314], [0.508, 9.04, 17.912], [6.031, 5.148, 15.617], [8.308, 10.256, 16.257], [8.342, 1.841, 17.868], [4.224, 5.416, 14.972], [2.793, 4.135, 14.426], [5.854, 8.712, 18.105], [2.006, 9.574, 14.594], [3.351, 3.457, 19.7], [2.689, 3.132, 16.173], [2.727, 3.918, 12.369], [4.152, 9.834, 13.89], [6.873, 5.424, 13.847]]}, "notes_on_the_results": {"known_limit": "Where our DFT code holds a lanthanide's 4f shell in the core, it uses pslibrary's PAW files with an added f projector. That projector was set by agreement with VASP, so a repeat in VASP isn't wholly independent. "}, "run_times": ["melt and quench of 2 cells with the learned potential PET-MAD, 64 runs (167 atoms): 2,151 to 5,577 s each on 4 vCPUs (AMD EPYC, Intel Xeon).", "r²SCAN relaxation in our DFT code, 128 runs (167 atoms): 138 to 775 s each on 16 vCPUs (AMD EPYC, Intel Xeon).", "HSE06 single point in our DFT code, 4 runs (167 atoms): 468 to 963 s each on 16 vCPUs (AMD EPYC, Intel Xeon)."]}